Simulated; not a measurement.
{"formula": "BaLaCr2O8", "space_group": "C2", "property": "magnetic ground state among collinear orders", "method": {"name": "r²SCAN+U (U = 1 eV on Cr)", "program": "dft", "known_error": "On oxides and halides with a U in our tests, it told rightly whether a magnet has a net moment or is an antiferromagnet in 158 of 184, missed measured ordered moments by 0.3 μB on average, and gave an order to 10 of 11 that really have none. Its competing phases and elements may have used any of our builds. Put on one zero, their energies agreed within 0.13 meV per atom in nine of ten, but about one magnetic run in fifty ended in another state."}, "notes": ["The moments are spins alone, and a site's is that within a sphere whose radius is about 0.4 of its atom's shortest bond.", "The polarisation is averaged over about 0.1 eV."], "caution": "Some of these results are doubtful; see the notes after them.", "structure": {"cell": {"a": 9.862, "b": 5.712, "c": 7.815, "beta": 90.13}, "sites": [["Ba", "2a", 0, 0, 0], ["La", "2b", 0, 0.0491, 0.5], ["Cr", "4c", 0.1664, 0.5384, 0.7839], ["O", "4c", 0.0858, 0.2903, 0.7301], ["O", "4c", 0.0858, 0.769, 0.6976], ["O", "4c", 0.1679, 0.581, 0.9896], ["O", "4c", 0.1735, 0.0283, 0.2881]], "relaxed_in": "r²SCAN+U (U = 1 eV on Cr)", "starting_structure": "a calculated one from the Alexandria database"}, "values": {"magnetic_order": "ferromagnetic", "kind_of_order_is_decided_in_this_method": false, "net_moment_μB_per_formula_unit": 1.0, "magnetisation_T": 0.053, "site_moments_μB": {"Cr": 0.42}, "spin_polarisation_at_fermi_level_percent": 100, "whole_band_gap_of_the_insulating_spin_eV": 3.42, "list_of_orders": [{"order": "parallel spins", "energy_meV_per_magnetic_atom": 0}, {"order": "spins opposed in all of the Cr–Cr pairs at 4.72 Å and none at 5.51 Å", "energy_meV_per_magnetic_atom": 1.9}, {"order": "spins opposed in none of the Cr–Cr pairs at 4.72 Å and all at 5.51 Å", "energy_meV_per_magnetic_atom": 2.5}, {"order": "spins opposed in all of the Cr–Cr pairs at 4.72 Å and all at 5.51 Å", "energy_meV_per_magnetic_atom": 4.9}]}, "ground_state": {"method": "r²SCAN+U", "program": "dft", "energy_above_hull_meV_per_atom": 116}, "notes_on_the_results": {"notes": ["By their coarse meshes of k-points, the list's energies can be several meV off.", "The crystal's relaxation began in space group P-3m1 with 12 atoms in the primitive cell, and didn't keep that symmetry.", "The magnetic order is undecided, since the lowest states are too close to rank with confidence. One of them has opposed spins and no net moment, and the values are for another.", "This is the lowest state found from 16 collinear starts. The list's distances and energies, per Cr, are from rougher runs with fewer k-points, on the structure relaxed from parallel spins. With the full k-points, and relaxed only where that promised a gain, the best other state lies 2.1 meV per Cr higher. The list leaves out further states, from +9.6 up.", "The electrons with a U may settle in several states, and this is the lowest that a search found in this cell. A run that starts from free atoms' orbitals, with high parallel spins, ends instead in another metallic state. That lies 4 meV per atom above the lowest state that a search of the orbitals finds, with both on a starting guess that a learned potential had relaxed and DFT hadn't.", "The ground state's Fermi level lies about 0.2 eV above a gap of about 2.4 eV, with 1 electron between them for every 12 atoms. It is a half-metal, with its gap in the minority spin.", "The crystal comes out as a metal with its U, which suits insulators: a U favours moments, and an order of charges or orbitals that would open a gap can be missed."]}}